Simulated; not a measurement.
{"formula": "Sr2ZnBiP", "space_group": "P2_1/m", "property": "point defect", "of": {"defect": "La on Sr's site", "site": ["Sr", "2e", 0.2259, 0.25, 0.9733]}, "method": {"name": "r²SCAN+rVV10 supercell at one k-point, searched from several starting structures in PBEsol, corrected for its size, and set against HSE06's band edges", "program": "VASP 6.6.1, with our DFT code for the band edges and the permittivity, and pydefect 0.10.1 for the correction"}, "notes": ["Charges from +1 to −1 were calculated, in a supercell of 50 atoms whose images lie 11.2 Å apart. There, at one mean-value k-point, away from Γ, VASP relaxed eleven defect structures with PBEsol, and then, with r²SCAN+rVV10, the best at each charge that the defect held. A relaxation stops, often at its first step in the second functional, once it is predicted to gain under 4 meV more in the first or 8 meV in the second, and that gain is counted. One that runs out of steps may have up to 50 meV left. The size correction (after Kumagai and Oba) uses a static permittivity of 13 to 20 by axis. Of two sites it is on the one that is lowest at a charge of +1, by 0.24 eV in PBEsol. Its other charges were started only there, and on another site its levels may differ.", "The remaining notes are on the crystal's structure and ground state.", "Without spin–orbit coupling, the gap in r²SCAN+rVV10 of a compound of Pb, Bi or Po can be far wider than the real one, as it is in PbTe and Bi₂Te₃.", "With spin–orbit coupling a gap in r²SCAN+rVV10 is usually too narrow, so it needn't be nearer the real one than the gap without."], "caution": "Some of these results are doubtful; see the notes after them.", "values": {"host_band_gap_eV": 0.84, "stable_charges": [1, 0], "transition_levels": [{"charges": "+1/0", "above_valence_band_eV": 0.65, "below_conduction_band_eV": 0.19, "kind": "probably a shallow donor"}], "formation_energy_with_fermi_level_at_valence_band_top_eV": {"+1": 0.23, "0": 0.88}, "formation_energy_with_fermi_level_in_mid_gap_eV": 0.65, "growth_for_these_energies": {"favours_the_defect": "most", "chemical_potentials_from_elements_at_0_K_eV": {"La": -2.43, "Sr": -1.53}, "in_equilibrium_with": ["solid Sr₄Zn₅₁ from the Materials Project", "solid Sr₂ZnP₂ from Alexandria", "solid SrZn₂P₂ from the Materials Project", "solid LaP from the Materials Project"]}, "unpaired_electrons": {"+1": 0, "0": 1}}, "structure": {"cell": {"a": 7.585, "b": 4.484, "c": 9.378, "beta": 106.74}, "sites": [["Sr", "2e", 0.1946, 0.25, 0.3932], ["Sr", "2e", 0.2259, 0.25, 0.9733], ["Zn", "2e", 0.5191, 0.25, 0.74], ["Bi", "2e", 0.6938, 0.25, 0.3014], ["P", "2e", 0.8286, 0.25, 0.8235]], "relaxed_in": "r²SCAN+rVV10", "starting_structure": "a calculated one from the Alexandria database"}, "ground_state": {"method": "r²SCAN+rVV10", "program": "our DFT code", "energy_above_hull_meV_per_atom": 3, "magnetic_order": "none"}, "notes_on_the_results": {"notes": ["Aligned by the mean electrostatic potential, HSE06's valence-band top lies 0.18 eV below r²SCAN+rVV10's, and its conduction-band bottom 0.12 eV above r²SCAN+rVV10's, whose gap is 0.54 eV with the supercell's settings. These values leave out spin–orbit coupling, which narrows the ground state's gap by 0.14 eV. Unless it is said below, a deep level stays put while those edges move, so its depth changes by that edge's shift.", "At a charge of 0 the electron has a wide orbital made of the band's own states, so that electron's energy is counted from the conduction-band bottom, and moves with it from r²SCAN to HSE06.", "At a charge of +1, it has 3 P at 2.80 to 2.94 Å, 1 Zn at 3.59 Å and 3 Bi at 3.59 to 4.00 Å, where Sr had 3 P at 2.94 to 3.05 Å, 1 Zn at 3.54 Å and 3 Bi at 3.60 to 3.97 Å. At a charge of 0, with one unpaired electron, it has 3 P at 2.81 to 2.92 Å, 1 Zn at 3.52 Å and 3 Bi at 3.56 to 3.98 Å, where Sr had 3 P at 2.94 to 3.05 Å, 1 Zn at 3.54 Å and 3 Bi at 3.60 to 3.97 Å.", "These energies put the crystal 3 meV per atom above its competing phases of other formulas, which is within the functional's error, so it is taken as level with them, which narrows the chemical potentials' range or fixes them.", "The following capture's numbers are only for information, and aren't settled, since a carrier has a wide orbital, which so small a cell confines. At a charge of 0 the defect can capture a hole from the valence-band top, which frees 0.65 eV. The atoms then move, by 2.0 amu^½ Å in mass-weighted distance, and give 0.08 eV to phonons, so the emission peaks at 0.57 eV. Of that relaxation, 0.05 eV is the correction for the cell's size, mostly for the ions' polarisation beyond it. The motion and its forces are only those within the cell. They relax too little within the cell for the phonons' energy to be told from noise, but by a classical estimate the band is 0.15 eV wide at half its height at 300 K. As it came, that energy is 14 meV, for a Huang–Rhys factor of 5.8, which is only for information. The two states' parabolas cross 1.0 eV up, which is the classical barrier to capture without light. Any error in HSE06's gap passes into these energies.", "Where La has a partly filled d or f shell, its levels are less sure, since r²SCAN misplaces such a shell. At a charge of −1 the extra electrons spread widely from each of the search's usual starting structures that settled in PBEsol, whose conduction band lies too low. So four distorted starting structures were relaxed again at a k-point where that band lies 0.33 eV higher. None gave a settled structure with those electrons localised in the gap. A DX centre isn't ruled out.", "With the Fermi level at the valence-band top, the formation energy is 1.72 eV at a charge of −1. By these runs that charge is never stable, and in a larger cell the defect may not keep it.", "The level (+1/0) is probably shallow, since nearly all of its depth is the correction for the cell's size. Only the nearest neighbours are listed, so longer bonds may be left out."], "on_the_method": {"known_error": "Twenty donors' levels were 0.15 eV from measured ones on average, but the seven deeper than 0.1 eV were 0.4 off and the worst 1.4; formation energies were 0.5 eV off for Schottky and Frenkel pairs, nearly all in halides, and a like calculation of neutral oxygen vacancies was 0.8 eV off."}}, "run_times": {"this_property": ["Our DFT code, r²SCAN single point, 2 runs (10 atoms): 10 s (36 k-points) and 22 s (120 k-points) on 4 vCPUs (AMD EPYC).", "Our DFT code, r²SCAN single point with band energies (10 atoms, 72 k-points, bands at 134 k-points): 13 s on 16 vCPUs (AMD EPYC).", "Our DFT code, r²SCAN single point with band energies, 2 runs (10 atoms, 72 k-points): 16 s (bands at 16 k-points) and 16 s (bands at 15 k-points) on 4 vCPUs (AMD EPYC).", "Our DFT code, HSE06 single point with band energies (10 atoms, 50 k-points, bands at 1 k-point): 1.7 min on 16 vCPUs (AMD EPYC).", "Our DFT code, r²SCAN single point with band energies (10 atoms, 72 k-points, bands at 4 k-points): 19 s on 4 vCPUs (Intel Xeon).", "Our DFT code, r²SCAN DFPT Γ-point phonons, permittivity and Born charges with their ground state (10 atoms, 120 k-points, further k-points of its own for the field's response): 1.9 min on 16 vCPUs (AMD EPYC).", "pydefect, finite-size charge corrections, 13 runs: 2 to 3 s each on 4 vCPUs, summing to 27 s.", "Its runs, timed or not, include those on the perfect crystal, and any on an element, but not those behind its hull of competing phases."]}}